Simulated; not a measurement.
{"formula": "SbSBr", "space_group": "Pnma", "property": "band gap", "method": {"name": "HSE06, without phonons or spin–orbit coupling, but for the values that name the coupling", "program": "dft", "known_error": "In our tests on 150 semiconductors to which it gave 1 to 4 eV, HSE06 missed the measured gap by 0.3 eV on average, and was up to about 1 eV too narrow in ionic ones."}, "notes": ["HSE06's band edges were sought on its k-mesh, at points where the ground state's bands lie at or near their edges, and where its own levels pointed to a narrower gap. So a place that symmetry doesn't fix is usually taken from those bands, and is only rough.", "The change that spin–orbit coupling makes to the gap is from HSE06 made self-consistent with it.", "In our tests on 16 gaps under 4 eV, HSE06 with the coupling was 0.2 eV narrower than measured on average, and it can be 1 eV narrower in an ionic crystal.", "Coordinates of k are in the reciprocal axes of the conventional cell."], "values": {"band_gap_eV": 2.39, "gap_type": "indirect", "valence_top_at": "near k = (0, 0.22, 0)", "conduction_bottom_at": "near k = (0.25, 0, 0.33)", "least_direct_gap_eV": 2.57, "least_direct_gap_at": "near k = (0.21, 0, 0.37)", "band_gap_with_spin_orbit_eV": 2.3, "least_direct_gap_with_spin_orbit_eV": 2.47}, "measured": ["The measured band gap is 2.2 eV, an indirect gap, at an unstated temperature, taken here to be of the form with space group Pnma (quoted by Butler et al., arXiv:1412.6929, 2014).", "A measured gap includes the effects of vibrations and of spin–orbit coupling, which usually narrow it, and an optical one is lower again by the exciton's binding. Where the gap is indirect, a value that isn't said to be direct or indirect may be the lowest direct gap.", "Measured: band gap 2.2 eV.", "Measured: band gap 2.22 eV (SbSI type).", "Measured: band gap 2.2 eV (single crystal, photoconductivity spectrum).", "Measured: band gap 2.22 eV.", "Measured: optical gap 2.22 eV (optical absorption)."], "structure": {"cell": {"a": 8.332, "b": 3.948, "c": 9.774}, "sites": [["Sb", "4c", 0.1199, 0.25, 0.1331], ["S", "4c", 0.339, 0.25, 0.4531], ["Br", "4c", 0.0129, 0.25, 0.6762]], "relaxed_in": "r²SCAN+rVV10", "starting_structure": "a measured one from the Crystallography Open Database"}, "ground_state": {"method": "r²SCAN+rVV10", "program": "dft", "energy_above_hull_meV_per_atom": 0, "band_gap_eV": 1.96, "band_gap_with_spin_orbit_eV": 1.88, "magnetic_order": "none"}, "run_times": {"this_property": ["HSE06 single point with band energies, 2 runs (12 atoms): 13 s (12 k-points, bands at 3 k-points) and 16 s (32 k-points, bands at 4 k-points) on 16 vCPUs (AMD EPYC).", "HSE06+SOC single point with band energies (12 atoms, 12 k-points, bands at 3 k-points): 78 s on 16 vCPUs (AMD EPYC).", "Together these used 29 vCPU-minutes."]}}